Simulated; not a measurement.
{"material": "amorphous Si₇₄Al₂₁Ti₅ oxynitride with 17% N", "family": "silicate, aluminate and oxynitride glasses", "design": {"Al": 21, "Mg": 0, "Sr": 0, "La": 0, "Y": 0, "Sc": 0, "Ta": 0, "Ti": 5, "nitrogen": 17}, "nominal_atomic_percent": {"Si": 26.94, "Al": 7.65, "Ti": 1.82, "O": 52.78, "N": 10.81}, "method": "A learned potential (a NEP fitted to r²SCAN) cooled 16 melts of about 401 atoms from 3971 K at 7 K/ps in LAMMPS. Anions were kept from pairing in the melts, and any percentage of N in the name is of the anions. The densities and neighbours are the potential's, at 300 K, over the 16 that stayed amorphous. The mean coordination counts the anions around a cation, which lie within 2.4 Å of Al, 2.1 Å of Si and 2.55 Å of Ti, or 0.1 Å more for nitrogen. The neighbours are counted in the same way. The rest are means over small cells, which the potential quenched faster. r²SCAN in the DFT code relaxed the atoms without spin, in a cell whose volume the potential had set, and HSE06 was run on the result. A gap lies between a cell's highest filled and lowest empty levels at Γ, so tail and defect states count. The formation energy is from the elements' crystals and O₂ and N₂ molecules, with no correction. The quench is many orders of magnitude faster than any real melt's, and the glass has no hydrogen or pores, so a deposited film may be denser or lighter. This composition may crystallise, unmix or lose nitrogen when it is really melted.", "check_against_measurements": {"summary": "This method's density was compared with 56 measurements on bulk silicate, aluminate and oxynitride glasses, of which 23 were new after the potential's last refit. It was 4% low on average and 11% low at worst, in the only glass with Ta, and a change between two glasses was off by 3.7% (root mean square). Only one glass had Ti, and every one with nitrogen also had Mg, Sr, Sc, Y or La. The number density is the same quantity over the known mean mass, so it has the same errors. No deposited film was compared, and nor was any gap, formation energy or coordination number.", "properties": {"density": {"bar": "met", "least_change_taken_as_resolved": "8%"}, "number density": {"bar": "met", "least_change_taken_as_resolved": "8%"}}}, "density_g_per_cm3": {"mean": 2.503, "standard_error": 0.008}, "atoms_per_nm3": {"mean": 73.675, "standard_error": 0.239}, "mean_coordination": {"mean": 4.054, "standard_error": 0.004}, "formation_energy_ev_per_atom": {"mean": -2.576, "standard_error": 0.01}, "r2scan_gap_ev": {"mean": 2.994, "standard_error": 0.328}, "hse06_gap_ev": {"mean": 4.153, "standard_error": 0.32}, "each_glass_density_g_per_cm3": [2.459, 2.496, 2.527, 2.557, 2.5, 2.523, 2.508, 2.524, 2.483, 2.414, 2.502, 2.491, 2.512, 2.526, 2.497, 2.525], "neighbours": {"Al": {"O": {"number": 3.322, "distance_angstrom": 1.808}, "N": {"number": 0.811, "distance_angstrom": 1.885}}, "Si": {"O": {"number": 3.077, "distance_angstrom": 1.634}, "N": {"number": 0.921, "distance_angstrom": 1.728}}, "Ti": {"O": {"number": 3.414, "distance_angstrom": 1.928}, "N": {"number": 1.147, "distance_angstrom": 1.989}}}, "small_cells": {"asked": 6, "relaxed": 6, "with_hse06": 6, "whose_relaxation_ended_early": 0, "with_crystalline_order": 0}, "run_times": ["a learned potential's quench at 7 K/ps in LAMMPS, 4 melts to a run, 4 runs (398 to 401 atoms): 4,275 to 4,811 s each on 4 vCPUs (AMD EPYC).", "a learned potential's quench of 6 small cells in LAMMPS (77 atoms): 258 s on 4 vCPUs (AMD EPYC).", "r²SCAN relaxation, 6 runs (77 to 82 atoms): 24 to 71 s each on 16 vCPUs (AMD EPYC, Intel Xeon).", "r²SCAN single point, 6 runs (77 to 82 atoms): 5 to 9 s each on 16 vCPUs (AMD EPYC, Intel Xeon).", "HSE06 single point, 6 runs (77 to 82 atoms): 17 to 28 s each on 16 vCPUs (AMD EPYC, Intel Xeon)."]}